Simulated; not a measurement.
{"formula": "SrYbAl3O7", "space_group": "Cmm2", "property": "magnetic ground state among collinear orders", "method": {"name": "r²SCAN", "program": "dft", "known_error": "On compounds of Ce, Yb and the actinides in our tests, it told rightly whether a magnet has a net moment or is an antiferromagnet in 29 of 41, and gave moments to 30 of 43 that have no magnetic order. Its competing phases and elements may have used any of our builds. Put on one zero, their energies agreed within 0.13 meV per atom in nine of ten, but about one magnetic run in fifty ended in another state."}, "notes": ["The moments are spins alone, and a site's is that within a sphere whose radius is about 0.4 of its atom's shortest bond.", "The values with spin–orbit coupling rest on a further run, with no atom moved and the spins started along c. All the others leave it out.", "r²SCAN binds trivalent Yb too weakly, by about 0.6 eV for each Yb atom beyond its usual error, and divalent YbCl₂ by 0.4, in our tests against measurement. It also puts Yb's filled 4f levels too high, which narrows the gap of a compound of divalent Yb or closes it.", "Beside the open 4f shell of trivalent Ce, Eu or Yb, the gap in r²SCAN usually opens at the 4f levels, and was 4 to 8 times too narrow in our tests on five oxides.", "With spin–orbit coupling a gap in r²SCAN is usually too narrow, so it needn't be nearer the real one than the gap without."], "caution": "Some of these results are doubtful; see the notes after them.", "values": {"magnetic_order": "ferromagnetic", "kind_of_order_is_decided_in_this_method": false, "net_moment_μB_per_formula_unit": 1.0, "magnetisation_T": 0.076, "site_moments_μB": {"Yb": 0.92}, "with_spin_orbit": {"sizes_of_spin_moments_μB": {"Yb": 0.85}, "net_spin_moment_μB_per_formula_unit": 0.92}, "without_it_on_the_same_k_points": {"sizes_of_spin_moments_μB": {"Yb": 0.92}, "net_spin_moment_μB_per_formula_unit": 1.0}, "list_of_orders": [{"order": "parallel spins", "energy_meV_per_magnetic_atom": 0}, {"order": "spins opposed in none of the Yb–Yb pairs at 3.43 Å, all at 5.10 Å and none at 5.91 Å", "energy_meV_per_magnetic_atom": 0.0}, {"order": "spins opposed in none of the Yb–Yb pairs at 3.43 Å, none at 5.10 Å and half at 5.91 Å", "energy_meV_per_magnetic_atom": 0.0}, {"order": "spins opposed in none of the Yb–Yb pairs at 3.43 Å, all at 5.10 Å and half at 5.91 Å", "energy_meV_per_magnetic_atom": 0.0}, {"order": "spins opposed in all of the Yb–Yb pairs at 3.43 Å, none at 5.10 Å and none at 5.91 Å", "energy_meV_per_magnetic_atom": 0.2}]}, "structure": {"cell": {"a": 10.825, "b": 11.128, "c": 5.103}, "sites": [["Sr", "4e", 0, 0.1612, 0], ["Yb", "4d", 0.3418, 0, 0.031], ["Al", "4c", 0.25, 0.25, 0.4964], ["Al", "4d", 0.1518, 0, 0.4699], ["Al", "4e", 0, 0.3609, 0.55], ["O", "2a", 0, 0, 0.3622], ["O", "2b", 0, 0.5, 0.7153], ["O", "4d", 0.167, 0, 0.8062], ["O", "4e", 0, 0.3766, 0.2093], ["O", "8f", 0.1249, 0.2873, 0.6926], ["O", "8f", 0.2225, 0.1213, 0.3003]], "relaxed_in": "r²SCAN", "starting_structure": "a guess, made by putting other elements into another crystal's structure, and relaxing or resizing it with learned potentials"}, "ground_state": {"method": "r²SCAN", "program": "dft", "energy_above_hull_meV_per_atom": 39}, "notes_on_the_results": {"notes": ["By their coarse meshes of k-points, the list's energies can be several meV off.", "The lowest orders that were compared lie within 1 meV per magnetic atom of each other, so in this method the crystal would order only below about 10 K, if at all, unless other pairs of spins couple more strongly.", "The magnetic order is undecided, since the lowest states are too close to rank with confidence. One of them has opposed spins and no net moment, and the values are for another.", "This is the lowest state found from 13 collinear starts. The list's distances and energies, per Yb, are from rougher runs with fewer k-points, on the structure relaxed from parallel spins. With the full k-points, and relaxed only where that promised a gain, the best other state lies within 0.1 meV per Yb of it. In the rougher runs, an opposed order at +0.3 meV per Yb has a gap in r²SCAN that is 0.07 eV wider than parallel spins'. The list leaves out further states, from 0.0 up."]}}